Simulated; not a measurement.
{"formula": "Sr3Sn2Ge2", "space_group": "Immm", "property": "plasma frequency and Fermi velocity", "method": {"name": "r²SCAN", "program": "The DFT code and BoltzTraP2 26.3.1", "known_error": "In our tests on 28 metals, its plasma frequencies missed the measured ones by 13% in the median and were mostly too high, most of all in the magnets Fe and FeSn, at 1.7 and 2.6 times the measured."}, "notes": ["BoltzTraP2 interpolated the bands from 192 irreducible k-points. The sums over the Fermi surface are at 300 K, without spin–orbit coupling. The plasma frequency is Drude's, unscreened. All electrons are taken to have one mean free path λ, which isn't calculated. Correlations that make electrons heavier are left out."], "values": {"plasma_frequency_eV": 3.38, "rms_fermi_velocity_1e5_m_per_s": 5.76, "resistivity_times_mean_free_path_1e-16_ohm_m2": 26.3, "lowest_plasma_frequency_eV": 1.92, "highest_plasma_frequency_eV": 4.88, "resistivity_times_mean_free_path_along_best_axis_1e-16_ohm_m2": 14.0, "resistivity_times_mean_free_path_along_worst_axis_1e-16_ohm_m2": 72.9}, "structure": {"cell": {"a": 4.447, "b": 4.91, "c": 19.744}, "sites": [["Sr", "2a", 0, 0, 0], ["Sr", "4j", 0.5, 0, 0.179], ["Sn", "4j", 0.5, 0, 0.3539], ["Ge", "4i", 0, 0, 0.4351]], "relaxed_in": "r²SCAN", "starting_structure": "a calculated one from the Alexandria database"}, "ground_state": {"method": "r²SCAN", "program": "dft", "energy_above_hull_meV_per_atom": 73, "magnetic_order": "none"}, "notes_on_the_results": {"notes": ["The plasma frequency is 4.88 eV along a, 2.60 along b and 1.92 along c, with a root mean square of 3.38. On their own k-mesh, these sums have 0.41 states per eV and atom at the Fermi level.", "The resistivity times λ is 14.0 × 10⁻¹⁶ Ω m² along a, 35.1 along b and 72.9 along c, with a harmonic mean of 26.3."]}, "run_times": {"this_property": ["r²SCAN single point with band energies (7 atoms, 200 k-points, bands at 73 k-points): 17 s on 4 vCPUs (AMD EPYC).", "r²SCAN single point with band energies, 2 runs (7 atoms, 200 k-points): 8 s (bands at 192 k-points) and 12 s (bands at 320 k-points) on 16 vCPUs (AMD EPYC).", "BoltzTraP2, band interpolation and Boltzmann transport, 2 runs (7 atoms, 4 bands): 3 s (73 irreducible k-points) and 3 s (192 irreducible k-points) on 4 vCPUs (AMD EPYC).", "Together these used 6.9 vCPU-minutes."]}}